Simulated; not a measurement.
{"formula": "Ca8Rh2Au", "space_group": "Cm", "property": "electric field gradients and quadrupole couplings", "method": {"name": "r²SCAN", "program": "dft", "known_error": "These runs use's own PAW data, which differ from the ground state's."}, "notes": ["The gradients are for atoms at rest. Vzz is the tensor's principal value of largest size. A coupling is the size of eQVzz/h, for the isotope's tabulated quadrupole moment Q (Stone, IAEA, INDC(NDS)-0833, 2021). A site's number counts its element's sites in the structure's order.", "Spin–orbit coupling is left out, which can move the gradients at and beside Au. In our tests it moved some heavy elements' by next to nothing, and Bi's in Bi₂Se₃ by over half."], "caution": "Some of these results are doubtful; see the notes after them.", "structure": {"cell": {"a": 8.756, "b": 12.921, "c": 6.109, "beta": 106.96}, "sites": [["Ca", "2a", 0, 0, 0], ["Ca", "2a", 0.262, 0, 0.5957], ["Ca", "4b", 0.1256, 0.2767, 0.7883], ["Ca", "4b", 0.3328, 0.3646, 0.3778], ["Ca", "4b", 0.4244, 0.1364, 0.1924], ["Rh", "4b", 0.1318, 0.1861, 0.297], ["Au", "2a", 0.6251, 0, 0.9678]], "relaxed_in": "r²SCAN", "starting_structure": "a calculated one from the Alexandria database"}, "values": {"sites": {"Ca1": {"Vzz_1e21_V_per_m2": 1.67, "asymmetry": 0.82, "isotope": "43Ca", "quadrupole_coupling_size_MHz": 1.65, "highest_NQR_line_MHz": 0.328}, "Ca2": {"Vzz_1e21_V_per_m2": 2.59, "asymmetry": 0.24, "isotope": "43Ca", "quadrupole_coupling_size_MHz": 2.55, "highest_NQR_line_MHz": 0.544}, "Ca3": {"Vzz_1e21_V_per_m2": -2.8, "asymmetry": 0.79, "isotope": "43Ca", "quadrupole_coupling_size_MHz": 2.76, "highest_NQR_line_MHz": 0.553}, "Ca4": {"Vzz_1e21_V_per_m2": -1.53, "asymmetry": 0.89, "isotope": "43Ca", "quadrupole_coupling_size_MHz": 1.51, "highest_NQR_line_MHz": 0.297}, "Ca5": {"Vzz_1e21_V_per_m2": 3.08, "asymmetry": 0.45, "isotope": "43Ca", "quadrupole_coupling_size_MHz": 3.04, "highest_NQR_line_MHz": 0.637}, "Rh": {"Vzz_1e21_V_per_m2": -5.72, "asymmetry": 0.2}, "Au": {"Vzz_1e21_V_per_m2": 10.5, "asymmetry": 0.69, "Vzz_axis": "along b", "isotope": "197Au", "quadrupole_coupling_size_MHz": 138, "highest_NQR_line_MHz": 74.4}}}, "ground_state": {"method": "r²SCAN", "program": "dft", "energy_above_hull_meV_per_atom": 62, "magnetic_order": "none"}, "notes_on_the_results": {"notes": ["By Löwdin's projections in the DFT code, Au's d orbitals hold 9.70 electrons, and dxy + dx²−y² − (dxz + dyz)/2 − dz² is +0.01, with z along the axis of Vzz. These counts move charge from anions to cations, so they compare only between sites with like neighbours, and to about 0.03 electron. A positive imbalance makes Vzz more positive, but uneven p orbitals, which aren't counted, often outweigh it.", "The gradient at Au is less sure than the known error says. Those of linear gold(I) were 11 to 38% too small, and those of square-planar gold(III) up to 1.9 mm/s off, most of all where the measured one is near zero.", "At Ca1, Ca2, Ca3, Ca4, Ca5 and Rh, a coarser mesh of k-points may change the gradient by up to a quarter, or by 0.04 × 10²¹ V/m² where it is small.", "Where the asymmetry is near 1, Vzz's sign and axis say little."]}, "run_times": {"this_property": ["r²SCAN single point with electric field gradients (11 atoms, 640 k-points): 5.6 min on 4 vCPUs (Intel Xeon).", "r²SCAN single point with electric field gradients on a coarser k-mesh as a check (11 atoms, 288 k-points): 3.0 min on 4 vCPUs (Intel Xeon).", "r²SCAN single point (11 atoms, 288 k-points): 35 s on 16 vCPUs (AMD EPYC).", "Together these used 44 vCPU-minutes."]}}